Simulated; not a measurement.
{"material": "ZrO2 with Nb on 3.12% of the cation sites and N on 1.56% of the anion sites, stress-free", "series": ["Fluorite oxides with 1 Nb on cation sites and 1 N on anion sites, in a cell of 32 formula units, stress-free: the host changes", "ZrO2 with 1 X on cation sites and 1 N on anion sites, in a cell of 32 formula units, stress-free: the element X changes", "ZrO2 with n Nb on cation sites and n N on anion sites, in a cell of 32 formula units, stress-free: the number n changes"], "method": "Plane-wave PAW DFT in our DFT code, with static nuclei, in a neutral periodic cell of 32 formula units, Zr31NbO63N. Structures were searched with the learned potential PET-MAD, which also proposed the steps, and relaxed on r²SCAN+rVV10's forces at the k-point (¼, ¼, ¼). Values in r²SCAN, PBEsol and LDA are each relaxed again in that functional, on its own lattice, and HSE06's are single points on the r²SCAN+rVV10 structures. Energies, gaps and charges are taken on four k-points that include Γ, after a search for lower electronic states, which also tries spin in the main method, and in the others if the gap is narrow. A gap is between the last filled and the first empty level there, a defect's included. The smooth cutoff is centred at 570 eV, or 510 eV in HSE06. The cell's edges are free and its angles held, but for the monoclinic phase's own. The polar phase's long axis is a, its polar and spacer layers alternate along b, and its polar axis is c. Space groups are those of the pure oxides. Each phase was tested for a plateau by relaxing its atoms further, towards 0.001 eV/Å, and then its cell if they moved, and any fall of over 0.5 meV per formula unit was kept. The cations are in one fixed quasi-random arrangement. Coordinations are Hoppe's effective ones, with their weighted bond lengths. PET-MAD tried each compensating vacancy or guest anion on each site in turn, separately in each stress-free phase. The search for the tetragonal phase leans against forms in which Hf and Zr lose their eighth bond, and of two searches for a sevenfold phase, one that keeps it whole is preferred to one that half collapses. Two cells' levels are lined up by the mean electrostatic potential at their O atoms. There is no vibrational, surface or interface energy.", "known_errors": ["The checks against measurements give mean differences, for r²SCAN+rVV10 unless another method is named. Our marks were set beforehand. A value's is in brackets, and changes between compositions or stresses have to be within 50% of their size, with 80% going the right way.", "The polar phase's lattice constants, against measured ones of HfO2 with Ce, Y or Zr and of ZrO2: 0.6% off on 16 values (mark 1%). This met our marks.", "The HSE06 gap, against a film of Hf0.5Zr0.5O2: 6% too high on 1 value (mark 10%). This met our marks.", "The tetragonal phase's energy over the monoclinic's at 0 K, against the heats of that change in hot HfO2 and ZrO2: 28% too high on 2 values (mark 30%); the change is 98% off. This missed our marks.", "Whether the dopants with which one lab found a high remanent polarisation (Y, La, Sr, Ba, Nd, Sm and Er) favour polar over monoclinic HfO2, at 6.25%, more than those with a low one (Al, Ga, In, Mg, Co and Ni): 42 of 42 pairs go the right way. This met our marks. The order within either group wasn't tested.", "Which way HfO2's phases move with more Y, Sr, Ba, Mg or Ce, against experiment: 5 of 6 go the right way. This met our marks. The wrong one is Mg's.", "Other dopants weren't checked, nor the effects of vacancies or strain.", "VASP's r²SCAN+rVV10 differs by 6% on 23 energies (of 36 meV per formula unit on average).", "In undoped crystals, on 33 energies (of 47 meV per formula unit on average), the differences from the RPA are 6% for r²SCAN+rVV10, 33% for r²SCAN, 13% for PBEsol, 35% for LDA and 50% for HSE06.", "A doped cell's stress-free phases are searched twice, the second time harder. So a lower form may remain.", "Another quasi-random arrangement of the dopants changed 84 energies between phases by 24% on average, and 28 meV per formula unit at most."], "energy_over_the_polar_phase_meV_per_formula_unit": {"monoclinic (P2₁/c)": {"r²SCAN+rVV10": -36.9, "r²SCAN": -52.9, "PBEsol": -55.5, "LDA": -42.9, "HSE06": -65.0, "methods_agree_on_the_sign": "yes"}, "antipolar orthorhombic (Pbca)": {"r²SCAN+rVV10": -11.5, "r²SCAN": -7.3, "PBEsol": -7.6, "LDA": -9.8, "HSE06": -4.4, "methods_agree_on_the_sign": "yes"}, "tetragonal (P4₂/nmc)": {"r²SCAN+rVV10": 24.7, "r²SCAN": 27.7, "PBEsol": 25.1, "LDA": 10.3, "HSE06": 28.9, "methods_agree_on_the_sign": "yes"}}, "lowest_of_these": {"r²SCAN+rVV10": "monoclinic", "r²SCAN": "monoclinic", "PBEsol": "monoclinic", "LDA": "monoclinic", "HSE06": "monoclinic"}, "changes": {"from": "ZrO2, stress-free", "the monoclinic (P2₁/c) phase's energy over the polar phase's, in meV per formula unit": {"r²SCAN+rVV10": -2.7, "r²SCAN": -2.5, "PBEsol": -2.8, "LDA": -3.4, "HSE06": -2.3, "methods_agree_on_the_sign": "yes"}, "the antipolar orthorhombic (Pbca) phase's energy over the polar phase's, in meV per formula unit": {"r²SCAN+rVV10": 2.3, "r²SCAN": 2.7, "PBEsol": 3.6, "LDA": 3.4, "HSE06": 3.0, "methods_agree_on_the_sign": "yes"}, "the tetragonal (P4₂/nmc) phase's energy over the polar phase's, in meV per formula unit": {"r²SCAN+rVV10": -2.1, "r²SCAN": -2.7, "PBEsol": -0.9, "LDA": 0.2, "HSE06": -2.8, "methods_agree_on_the_sign": "too close to tell"}, "the polar phase's gap, in eV": {"r²SCAN+rVV10": -0.79, "r²SCAN": -0.77, "PBEsol": -0.67, "LDA": -0.71, "HSE06": -0.93, "methods_agree_on_the_sign": "yes"}, "the polar phase's last filled and first empty levels, in eV": {"HSE06": [0.38, -0.54]}}, "phases": {"polar orthorhombic (Pca2₁)": {"search": "PET-MAD relaxed 91 starts, of which 91 kept this phase, and r²SCAN+rVV10 refined 14.", "r²SCAN+rVV10": {"a_b_c_A": [5.27, 5.055, 5.082], "volume_per_cation_site_A3": 33.85, "by_element": {"Nb": {"coordination": 6.2, "bond_A": 2.053, "bader_charge_e": 2.78}, "Zr": {"coordination": 6.7, "bond_A": 2.147, "bader_charge_e": 2.69}, "O": {"coordination": 3.4, "bond_A": 2.143, "bader_charge_e": -1.34}, "N": {"coordination": 3.3, "bond_A": 2.09, "bader_charge_e": -1.57}}, "mean_anion_shifts_from_fluorite_A": {"tetragonal_along_a": 0.36, "polar_along_c": 0.286, "antipolar_along_c": 0.28}, "rms_shift_from_the_pure_phase_A": 0.04}, "r²SCAN": {"a_b_c_A": [5.286, 5.066, 5.096]}, "PBEsol": {"a_b_c_A": [5.255, 5.045, 5.069]}, "LDA": {"a_b_c_A": [5.211, 5.011, 5.029]}, "gap_eV": {"r²SCAN+rVV10": 3.61, "r²SCAN": 3.63, "PBEsol": 3.2, "LDA": 3.19, "HSE06": 4.59}, "lowest_sites_found": [{"what": "N", "bonded_sites": ["Nb", "Zr", "Zr", "Zr"], "nearest_dopant_A": 2.2}]}, "monoclinic (P2₁/c)": {"search": "PET-MAD relaxed 91 starts, of which 91 kept this phase, and r²SCAN+rVV10 refined 14.", "r²SCAN+rVV10": {"a_b_c_A": [5.294, 5.125, 5.224], "angles_deg": [90.0, 90.0, 99.2], "volume_per_cation_site_A3": 34.97, "by_element": {"Nb": {"coordination": 6.3, "bond_A": 2.058, "bader_charge_e": 2.77}, "Zr": {"coordination": 6.7, "bond_A": 2.142, "bader_charge_e": 2.68}, "O": {"coordination": 3.4, "bond_A": 2.14, "bader_charge_e": -1.34}, "N": {"coordination": 3.4, "bond_A": 2.114, "bader_charge_e": -1.59}}}, "r²SCAN": {"a_b_c_A": [5.332, 5.149, 5.217], "angles_deg": [90.0, 90.0, 99.4]}, "PBEsol": {"a_b_c_A": [5.297, 5.123, 5.203], "angles_deg": [90.0, 90.0, 99.6]}, "LDA": {"a_b_c_A": [5.243, 5.082, 5.174], "angles_deg": [90.0, 90.0, 99.6]}, "gap_eV": {"r²SCAN+rVV10": 3.6, "r²SCAN": 3.62, "PBEsol": 3.2, "LDA": 3.2, "HSE06": 4.58}, "last_filled_and_first_empty_levels'_shifts_from_the_polar_phase_eV": {"HSE06": [-0.06, -0.07]}, "lowest_sites_found": [{"what": "N", "bonded_sites": ["Nb", "Zr", "Zr", "Zr"], "nearest_dopant_A": 2.2}]}, "antipolar orthorhombic (Pbca)": {"search": "PET-MAD relaxed 91 starts, of which 91 kept this phase, and r²SCAN+rVV10 refined 13.", "r²SCAN+rVV10": {"a_b_c_A": [5.259, 5.027, 5.08], "volume_per_cation_site_A3": 33.57, "by_element": {"Nb": {"coordination": 5.8, "bond_A": 2.05, "bader_charge_e": 2.7}, "Zr": {"coordination": 6.8, "bond_A": 2.15, "bader_charge_e": 2.69}, "O": {"coordination": 3.5, "bond_A": 2.147, "bader_charge_e": -1.34}, "N": {"coordination": 1.9, "bond_A": 1.934, "bader_charge_e": -1.47}}}, "r²SCAN": {"a_b_c_A": [5.268, 5.04, 5.095]}, "PBEsol": {"a_b_c_A": [5.247, 5.017, 5.067]}, "LDA": {"a_b_c_A": [5.21, 4.981, 5.026]}, "gap_eV": {"r²SCAN+rVV10": 3.51, "r²SCAN": 3.51, "PBEsol": 3.08, "LDA": 3.07, "HSE06": 4.47}, "last_filled_and_first_empty_levels'_shifts_from_the_polar_phase_eV": {"HSE06": [0.18, 0.05]}, "lowest_sites_found": [{"what": "N", "bonded_sites": ["Nb", "Zr", "Zr"], "nearest_dopant_A": 2.0}]}, "tetragonal (P4₂/nmc)": {"search": "PET-MAD relaxed 91 starts, of which 90 kept this phase, and r²SCAN+rVV10 refined 6.", "r²SCAN+rVV10": {"a_b_c_A": [5.203, 5.08, 5.08], "volume_per_cation_site_A3": 33.57, "by_element": {"Nb": {"coordination": 4.4, "bond_A": 1.952, "bader_charge_e": 2.72}, "Zr": {"coordination": 6.7, "bond_A": 2.155, "bader_charge_e": 2.7}, "O": {"coordination": 3.3, "bond_A": 2.151, "bader_charge_e": -1.34}, "N": {"coordination": 2.5, "bond_A": 2.016, "bader_charge_e": -1.55}}, "rms_shift_from_the_pure_phase_A": 0.06, "share_of_Hf_and_Zr_with_eight_bonds_of_those_that_vacancies_allow": 1}, "r²SCAN": {"a_b_c_A": [5.23, 5.091, 5.091]}, "PBEsol": {"a_b_c_A": [5.179, 5.068, 5.068]}, "LDA": {"a_b_c_A": [5.11, 5.031, 5.031]}, "gap_eV": {"r²SCAN+rVV10": 3.84, "r²SCAN": 3.85, "PBEsol": 3.44, "LDA": 3.44, "HSE06": 4.84}, "last_filled_and_first_empty_levels'_shifts_from_the_polar_phase_eV": {"HSE06": [-0.05, 0.2]}, "lowest_sites_found": [{"what": "N", "bonded_sites": ["Nb", "Zr", "Zr", "Zr"], "nearest_dopant_A": 2.1}]}, "non-polar orthorhombic (Pbcn)": {"search": "PET-MAD relaxed 91 starts, of which 90 kept this phase, and r²SCAN+rVV10 refined 6.", "not_found": "In r²SCAN+rVV10 it relaxed to a structure nearer to the tetragonal phase. It ended 0.06 Å rms from the pure tetragonal phase, with 0 atoms over 0.7 Å from its sites, and 2% of the way to the polar phase. That end lies at +24.7 meV per formula unit from the polar phase."}}, "r²SCAN+rVV10_structure_of_the_polar_phase": {"cell_A": [[10.541, 0.0, 0.0], [0.0, 10.11, 0.0], [0.0, 0.0, 10.163]], "fractional_positions": {"Nb": "0.0092 0.0150 0.0041", "Zr": "0.0156 0.0085 0.4998; 0.9849 0.2387 0.2482; 0.9835 0.2422 0.7480; 0.0153 0.5083 0.0001; 0.0151 0.5076 0.4995; 0.9852 0.7415 0.2500; 0.9857 0.7419 0.7492; 0.2355 0.0074 0.2492; 0.2335 0.0065 0.7526; 0.2657 0.2425 0.0009; 0.2657 0.2407 0.5001; 0.2347 0.5081 0.2498; 0.2347 0.5089 0.7494; 0.2646 0.7430 0.0004; 0.2656 0.7410 0.4993; 0.5154 0.0091 0.9998; 0.5156 0.0086 0.4996; 0.4855 0.2413 0.2499; 0.4843 0.2417 0.7494; 0.5157 0.5083 0.0001; 0.5160 0.5082 0.5003; 0.4854 0.7410 0.2502; 0.4845 0.7412 0.7502; 0.7361 0.0092 0.2483; 0.7338 0.0085 0.7481; 0.7676 0.2385 0.9994; 0.7656 0.2413 0.4987; 0.7354 0.5075 0.2499; 0.7353 0.5088 0.7523; 0.7638 0.7435 0.0031; 0.7657 0.7415 0.5000", "O": "0.1360 0.1404 0.1244; 0.1168 0.1430 0.3757; 0.1344 0.1445 0.6283; 0.1079 0.1404 0.8809; 0.0680 0.4078 0.1773; 0.1838 0.4092 0.4302; 0.0668 0.4105 0.6797; 0.1830 0.4086 0.9284; 0.1346 0.6434 0.1258; 0.1162 0.6430 0.3754; 0.1338 0.6451 0.6258; 0.1150 0.6451 0.8762; 0.0659 0.9090 0.1741; 0.1827 0.9083 0.4281; 0.0664 0.9099 0.6800; 0.1836 0.9123 0.9338; 0.3849 0.1054 0.1256; 0.3662 0.1053 0.3752; 0.3839 0.1055 0.6258; 0.3637 0.1081 0.8756; 0.3166 0.3391 0.1805; 0.4341 0.3392 0.4316; 0.3168 0.3408 0.6803; 0.4339 0.3400 0.9311; 0.3845 0.6059 0.1258; 0.3663 0.6053 0.3757; 0.3841 0.6062 0.6254; 0.3650 0.6066 0.8757; 0.3167 0.8390 0.1816; 0.4337 0.8397 0.4309; 0.3154 0.8401 0.6810; 0.4331 0.8412 0.9301; 0.6335 0.1450 0.1250; 0.6167 0.1436 0.3747; 0.6335 0.1447 0.6248; 0.6159 0.1438 0.8748; 0.5659 0.4108 0.1820; 0.6835 0.4099 0.4304; 0.5667 0.4109 0.6820; 0.6845 0.4114 0.9324; 0.6347 0.6437 0.1258; 0.6164 0.6441 0.3761; 0.6350 0.6439 0.6265; 0.6151 0.6450 0.8765; 0.5669 0.9093 0.1792; 0.6843 0.9103 0.4328; 0.5658 0.9099 0.6809; 0.6845 0.9105 0.9305; 0.8664 0.1054 0.3754; 0.8836 0.1062 0.6238; 0.8670 0.1053 0.8713; 0.8170 0.3394 0.1804; 0.9335 0.3396 0.4306; 0.8159 0.3404 0.6798; 0.9315 0.3437 0.9257; 0.8852 0.6055 0.1259; 0.8663 0.6054 0.3761; 0.8850 0.6060 0.6268; 0.8657 0.6142 0.8770; 0.8144 0.8354 0.1861; 0.9347 0.8396 0.4315; 0.8173 0.8400 0.6826; 0.9369 0.8524 0.9369", "N": "0.8897 0.0998 0.1195"}}, "run_times": ["one phase's search with PET-MAD, and its r²SCAN+rVV10 relaxations in our DFT code, 10 runs (96 atoms): 443 to 2,424 s each on 8 vCPUs (AMD EPYC, Intel Xeon).", "tighter r²SCAN+rVV10 relaxations of the phases in our DFT code, 4 runs (96 atoms): 57 to 161 s each on 8 vCPUs (AMD EPYC, Intel Xeon).", "r²SCAN+rVV10 single points in our DFT code, with a search for lower electronic states and Bader charges (96 atoms): 3,758 s on 8 vCPUs (Intel Xeon).", "the phases, bands and saddle relaxed again in r²SCAN, in our DFT code, with steps from PET-MAD (96 atoms): 2,764 s on 8 vCPUs (Intel Xeon).", "tighter r²SCAN relaxations of the phases in our DFT code (96 atoms): 400 s on 8 vCPUs (Intel Xeon).", "r²SCAN single points in our DFT code, with a search for lower electronic states (96 atoms): 520 s on 8 vCPUs (AMD EPYC).", "the phases, bands and saddle relaxed again in PBEsol, in our DFT code, with steps from PET-MAD (96 atoms): 2,360 s on 8 vCPUs (Intel Xeon).", "tighter PBEsol relaxations of the phases in our DFT code (96 atoms): 93 s on 8 vCPUs (AMD EPYC).", "PBEsol single points in our DFT code, with a search for lower electronic states (96 atoms): 208 s on 8 vCPUs (AMD EPYC).", "the phases, bands and saddle relaxed again in LDA, in our DFT code, with steps from PET-MAD (96 atoms): 2,134 s on 8 vCPUs (Intel Xeon).", "tighter LDA relaxations of the phases in our DFT code (96 atoms): 191 s on 8 vCPUs (Intel Xeon).", "LDA single points in our DFT code, with a search for lower electronic states (96 atoms): 199 s on 8 vCPUs (Intel Xeon).", "HSE06 single points in our DFT code, with a search for lower electronic states (96 atoms): 4,495 s on 16 vCPUs (Intel Xeon).", "r²SCAN+rVV10 single points in our DFT code, with a search for lower electronic states (96 atoms): 145 s on 8 vCPUs (AMD EPYC).", "HSE06 single points in our DFT code, with a search for lower electronic states (96 atoms): 67 s on one H100."]}